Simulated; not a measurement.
{"formula": "C21H14N2O3", "space_group": "P2_1", "property": "spin–orbit splittings at the band edges", "method": {"name": "r²SCAN with spin–orbit coupling", "program": "dft", "known_error": "In our tests on 11 semiconductors with no atom heavier than tellurium, r²SCAN's split-off energies were typically 5% under the measured ones (in Carrier and Wei, arXiv:cond-mat/0403409), while its gaps are usually too narrow, and its spin splittings have had only one test against measurement (Sakano et al., arXiv:1205.3005)."}, "notes": ["The bands, and so the gap, were made self-consistent with spin–orbit coupling, with no atom moved.", "Coordinates of k are in the reciprocal axes of the conventional cell.", "The remaining notes are on the crystal's structure and ground state.", "In a crystal of molecules, the gap in r²SCAN+rVV10 was typically 35 to 45% narrower than by G₀W₀ in our tests."], "values": {"r²SCAN_gap_without_the_coupling_eV": 2.91, "r²SCAN_gap_with_the_coupling_eV": 2.91, "valence_top_at": "near k = (0.17, 0, 0.33)", "conduction_bottom_at": "near k = (0.5, 0.42, 0)", "valence_spin_splitting_meV": 0, "valence_spin_splitting_coefficient_α_eV_Å": "under 0.05", "conduction_spin_splitting_meV": 0}, "structure": {"cell": {"a": 8.784, "b": 5.861, "c": 15.215, "beta": 95.23}, "sites": [["C", "2a", 0.0027, -0.026, 0.3742], ["C", "2a", 0.017, 0.6236, 0.6967], ["C", "2a", 0.059, 0.3313, 0.3045], ["C", "2a", 0.0566, 0.3849, 0.8258], ["C", "2a", 0.1004, 0.0344, 0.4476], ["C", "2a", 0.1101, 0.1602, 0.963], ["C", "2a", 0.143, 0.3462, 0.9101], ["C", "2a", 0.1547, 0.392, 0.3786], ["C", "2a", 0.1764, 0.2431, 0.4498], ["C", "2a", 0.1952, 0.1264, 0.043], ["C", "2a", 0.2382, 0.6926, 0.8061], ["C", "2a", 0.2608, 0.5, 0.9383], ["C", "2a", 0.3065, 0.8579, 0.748], ["C", "2a", 0.3097, 0.2828, 0.0723], ["C", "2a", 0.3215, 0.8157, 0.6589], ["C", "2a", 0.3412, 0.4687, 0.0214], ["C", "2a", 0.3763, 0.0507, 0.7899], ["C", "2a", 0.3827, 0.9493, 0.3073], ["C", "2a", 0.4061, 0.9609, 0.6086], ["C", "2a", 0.457, 0.1926, 0.7396], ["C", "2a", 0.4717, 0.1494, 0.6509], ["H", "2a", 0.0197, 0.0431, 0.9395], ["H", "2a", 0.0442, 0.4454, 0.2483], ["H", "2a", 0.0566, 0.3114, 0.6286], ["H", "2a", 0.1162, 0.9185, 0.5032], ["H", "2a", 0.1759, -0.0225, 0.0827], ["H", "2a", 0.213, 0.5551, 0.3802], ["H", "2a", 0.2526, 0.2895, 0.5071], ["H", "2a", 0.2722, 0.6631, 0.6279], ["H", "2a", 0.2636, 0.8996, 0.2907], ["H", "2a", 0.3669, 0.0799, 0.8592], ["H", "2a", 0.3776, 0.2537, 0.1344], ["H", "2a", 0.3965, 0.1302, 0.3217], ["H", "2a", 0.42, 0.9249, 0.54], ["H", "2a", 0.4309, 0.5893, 0.0419], ["O", "2a", 0.0597, 0.7808, 0.201], ["O", "2a", 0.4455, 0.8193, 0.3832], ["O", "2a", 0.4702, 0.8905, 0.2357], ["N", "2a", 0.1128, 0.5611, 0.7747], ["N", "2a", 0.3054, 0.6713, 0.8851]], "relaxed_in": "r²SCAN+rVV10", "starting_structure": "a measured one from the Crystallography Open Database"}, "ground_state": {"method": "r²SCAN+rVV10", "program": "dft", "energy_above_hull_meV_per_atom": 241, "magnetic_order": "none"}, "notes_on_the_results": {"notes": ["Without the coupling, neither edge is a threefold level that lies clear of the other bands, so no split-off energy is given.", "Spins at the valence edge: the band's two branches lie within 1 meV of each other. Near the zone-boundary point k = (0, 0, 0.5) they have no splitting that is linear in k, or one with a coefficient under 0.05 eV Å.", "Spins at the conduction edge: the band's two branches lie within 1 meV of each other. At the zone-boundary point k = (0.5, 0.5, 0) the level is fourfold, or nearly, so no one linear coefficient describes it.", "The remaining notes are on the crystal's structure and ground state.", "Its volume ends 6% smaller than in the measured structure from which it began. The calculation leaves out thermal and zero-point expansion."]}, "run_times": {"this_property": ["r²SCAN single point, 2 runs (80 atoms): 6 s (12 k-points) and 17 s (60 k-points) on 16 vCPUs (AMD EPYC).", "r²SCAN single point with band energies, 2 runs (80 atoms, 12 k-points): 19 s (bands at 44 k-points) and 54 s (bands at 57 k-points) on 16 vCPUs.", "r²SCAN+SOC single point with band energies (80 atoms, 12 k-points, with a search for the band edges over many further k-points): 2.9 min on 16 vCPUs (AMD EPYC).", "Together these used 72 vCPU-minutes."]}}